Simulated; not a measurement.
{"formula": "SrAu2P4", "space_group": "Fddd", "property": "dielectric response", "method": {"name": "r²SCAN perturbation theory, at 0 K", "program": "dft", "known_error": "In our tests against measurements, in r²SCAN, electronic permittivities over 5, in transition metals' compounds, were typically 16% too high (12 crystals), and static ones under 20 in those compounds were 13% off (10, mostly measured at room temperature)."}, "notes": ["The indices and the reflectance, at normal incidence, hold well below the gap and above the vibrations, and the polarisability is by Clausius and Mossotti's relation. A single permittivity is a mean over directions, and the single index and the reflectance follow from the mean electronic permittivity. The principal indices are listed lowest first, and the birefringence is their spread.", "Tensors have x along a and y in the plane of a and b, and a Born tensor is that of the atom at its site's listed position, with a row for each direction of the field.", "The listed frequencies are harmonic, at Γ and transverse, with each degenerate set given once. Stability away from Γ wasn't calculated.", "The values leave out spin–orbit coupling."], "caution": "Some of these results are doubtful; see the notes after them.", "structure": {"origin_choice": 2, "cell": {"a": 6.182, "b": 9.184, "c": 21.999}, "sites": [["Sr", "8a", 0.125, 0.125, 0.125], ["Au", "16g", 0.125, 0.125, 0.2949], ["P", "32h", 0.0551, 0.014, 0.5476]], "relaxed_in": "r²SCAN", "starting_structure": "a calculated one, made by putting other elements into a structure from the Materials Project or the Crystallography Open Database and relaxing it with the learned potential PET-OMat"}, "values": {"static_permittivity": 18.7, "electronic_permittivity": 11.5, "ionic_permittivity": 7.21, "refractive_index": 3.39, "principal_refractive_indices": [2.984, 3.453, 3.685], "birefringence": 0.7, "reflectance_below_the_gap": 0.296, "electronic_polarisability_Å3_per_formula_unit": 29.0, "static_permittivity_tensor": [[19.6, 0, 0], [0, 21.3, 0], [0, 0, 15.2]], "electronic_permittivity_tensor": [[11.9, 0, 0], [0, 13.6, 0], [0, 0, 8.91]], "born_charges_e": [{"site": "Sr", "mean": 3.17, "tensor": [[3.33, 0, 0], [0, 2.96, 0], [0, 0, 3.22]]}, {"site": "Au", "mean": -0.22, "tensor": [[0.3, 0.84, 0], [1.2, -0.26, 0], [0, 0, -0.69]]}, {"site": "P", "mean": -0.68, "tensor": [[-0.98, 0.36, 0.16], [0.5, -0.61, -0.27], [0.21, -0.18, -0.46]]}], "infrared_active_frequencies_cm-1": [22, 30, 71, 82, 85, 126, 129, 136, 144, 151, 314, 315, 330, 419], "permittivity_that_each_adds": [0.54, 0.17, 2.26, 1.96, 1.74, 0.01, 0.05, 0.06, 0.11, 0.06, 0.15, 0.08, 0.01, 0.0], "other_optical_frequencies_cm-1": [37, 53, 58, 63, 69, 73, 77, 85, 97, 105, 160, 254, 255, 314, 317, 329, 335, 335, 411, 413, 419, 446, 447, 451, 453], "highest_polar_longitudinal_frequency_cm-1": 420}, "ground_state": {"method": "r²SCAN", "program": "dft", "energy_above_hull_meV_per_atom": 22, "magnetic_order": "none"}, "notes_on_the_results": {"notes": ["The k-mesh may be coarse for the vibrations. It wasn't refined further, since a small error in their forces would change the static permittivity by under 4%.", "The least direct gap is only 0.67 eV in r²SCAN, whose gaps are usually too narrow, so the electronic permittivity and the figures that grow with it may be too large. In our tests r²SCAN's ε∞ was 7% above measurement in GaAs, but 29% in Cu₂O, whose band edge has d states.", "Of the 7.21 that the ions add to the mean permittivity, 2.26 comes from the vibration at 71 cm⁻¹ (kinetic energy 78% Sr and 15% P), 1.96 from that at 82 cm⁻¹ (84% Sr and 15% Au) and 1.74 from that at 85 cm⁻¹ (80% Sr and 17% Au). The lowest vibration that adds 0.1 or more is at 22 cm⁻¹ (70% Au and 27% P), and adds 0.54. The polar vibrations' mean frequency, weighted by what each adds and taken over inverse squares, is 56 cm⁻¹.", "The lowest optical vibration's kinetic energy is 70% Au and 27% P, and the highest one's 100% P.", "With so narrow a gap the electronic permittivity can be far off.", "The structure's symmetry forbids piezoelectricity.", "The remaining notes are on the crystal's structure and ground state.", "In r²SCAN, a gap as narrow as this crystal's is often half the real one, or less."]}, "run_times": {"this_property": ["r²SCAN DFPT Γ-point phonons, permittivity and Born charges with their ground state (14 atoms, 135 k-points, further k-points of its own for the field's response): 16 min on 4 vCPUs (Intel Xeon Platinum 8175M)."]}}